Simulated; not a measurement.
{"formula": "LaPtSi", "space_group": "P-6m2", "property": "orbital make-up of the electronic states", "method": {"name": "r²SCAN, with Löwdin's projections of the states", "program": "our DFT code", "known_error": "In our tests on 61 crystals, our DFT code and VASP agreed within 0.05 eV on a centre and 1 point on a share nine times in ten, but another choice of orbitals often changes a share by 10 to 60% of itself, and typically moves a centre by 0.1 eV, or by 0.3 for an early metal's d and 0.7 for a metal's p."}, "notes": ["Our DFT code projects the states on free atoms' orbitals, made orthogonal by Löwdin's method, and our own script averages over energy, so counts and shares are approximate.", "A shell's centre is the mean energy of the middle 80% of its filled states, over all its element's atoms, and its marks are the means around their 10% and 90% points. Its count includes its share of the bonds, so a formally empty shell has one too.", "Energies are from the Fermi level, and states are counted down to −12 eV, or −17 for La 5d and Si 3p. A shell may have gaps between its marks, so its centre is a mean and needn't be a level. Weight in a distant band can pull a mark far out, and the centre too.", "Densities of states are of both spins, and are converged to about 5%, except beside narrow peaks and in dips. Those at the Fermi level are averaged over about 0.1 eV, so beside a steep edge they take in its tail.", "The rest of the states lies in shells that aren't named, such as most elements' outer s, or in no orbital, as between the atoms. Most metals' empty p shells aren't projected on, so their neighbours' counts and shares take in part of that weight.", "The d shell of La is wide enough to take in part of the neighbours' states, so its weight in the filled states and at the Fermi level can be too high.", "The f shell of La is empty in the free atom, so its count is mixed in from other states, and its weight in the filled states and at the Fermi level depends much on the projection.", "These states are calculated without spin–orbit coupling, which would split Pt 5d."], "caution": "The crystal's structure or ground state is in some doubt; see the notes after the results.", "values": {"filled_shells": {"La 5d": {"electrons_per_atom": 2.0, "centre_eV": -2.54, "lower_mark_eV": -7.0, "upper_mark_eV": -0.3}, "La 4f": {"electrons_per_atom": 0.2, "centre_eV": -1.81, "lower_mark_eV": -4.8, "upper_mark_eV": -0.2}, "Pt 5d": {"electrons_per_atom": 9.0, "centre_eV": -3.67, "lower_mark_eV": -5.1, "upper_mark_eV": -2.0}, "Si 3p": {"electrons_per_atom": 3.0, "centre_eV": -2.75, "lower_mark_eV": -5.2, "upper_mark_eV": -0.3}}, "states_at_the_fermi_level_per_eV_per_atom": 0.65, "mean_states_per_eV_per_atom_in_ranges_from_the_fermi_level": {"−1.5 to 0 eV": 0.69, "−0.3 to 0 eV": 0.86, "0 to 0.3 eV": 0.48, "0 to 1.5 eV": 0.63}, "shares_at_the_fermi_level_percent": {"Si 3p": 37, "La 5d": 32, "Pt 5d": 18, "La 4f": 5, "the rest": 8}, "states_at_the_fermi_level_per_eV_per_atom_of_its_element": {"La 5d": 0.62, "La 4f": 0.091, "Pt 5d": 0.36, "Si 3p": 0.71}}, "structure": {"cell": {"a": 4.206, "c": 4.397}, "sites": [["La", "1a", 0, 0, 0], ["Pt", "1d", "1/3", "2/3", 0.5], ["Si", "1f", "2/3", "1/3", 0.5]], "relaxed_in": "r²SCAN", "starting_structure": "a calculated one from the Alexandria database"}, "ground_state": {"method": "r²SCAN", "program": "our DFT code", "energy_above_hull_meV_per_atom": 33, "magnetic_order": "none"}, "notes_on_the_results": {"notes": ["Within 1.5 eV of the Fermi level the density of states, per eV and atom and averaged over about 0.1 eV, is highest (1.06) at −0.50 eV. It stays above half of that from −1.18 to +0.08 eV. Within 1.5 eV of the Fermi level it is lowest (0.29) at the upper end of that range.", "The remaining notes are on the crystal's structure and ground state.", "The crystal lies 33 meV per atom above another structure of this formula, one from the Materials Project in space group I4_1md."]}, "run_times": {"this_property": ["Our DFT code, r²SCAN single point with density of states (3 atoms, 800 k-points, 4,860-point k-mesh for the density of states): 35 s on 4 vCPUs (Intel Xeon)."]}}